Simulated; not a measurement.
{"step": "HfI2* + H* → HfI* + HI*", "face": "HfN(100)", "about": "Part of a network of reactions for the thermal atomic layer deposition of HfN on itself. The slab was cut from the crystal at rev-vdW-DF2's lattice (a = 4.529 Å), and is 6.9 Å thick, with its lowest 50% of atoms held and Hf and N outermost. In rev-vdW-DF2 it had the lowest surface energy of 6 endings with the film's own formula, of 6 low-index faces that aren't polar, each in its smallest cell. In rev-vdW-DF2's tests of this slab with Cl, CO and an adatom, a finer k-mesh than the energies' moved an energy of adsorption by up to 0.02 eV (1.1%), a wider cell (where the site was the same) by 0.01 eV (0.6%), and more held layers by 0.07 eV (3.0%), where the percentages are of those energies' mean size. Its low work function can bring the program's warning of density in the vacuum, but 7.5 Å more vacuum moved the energies of NH₃, NH₂ and Br by at most 0.001 eV (0.1% of their binding). Vibrations are taken on a rigid slab, so by the reduced mass the stretch of a bond to one of its N, other than H's, can be a quarter or more too low.", "method": "Plane-wave PAW DFT in our DFT code. rev-vdW-DF2 made the structures and vibrations, from starts that learned potentials proposed, and r²SCAN+rVV10, optB88-vdW and RPBE are single points on those structures. optB88-vdW is close kin to rev-vdW-DF2, so their agreement shows little, and RPBE has no dispersion, so it binds large fragments too weakly. A star marks what is adsorbed. Each fragment is alone in its cell on a clean face, where a film that grows is crowded and rough. Energies are electronic, with no zero-point energy unless they say so. The slab is Hf40N40, with its lowest 40 atoms held, in a cell of 1.03 nm² by 25 Å, with a dipole correction. Its k-mesh is 2×2 shifted for structures and 3×3 for energies, which are extrapolated from a Gaussian smearing of 0.2 eV. Each energy had a search for lower electronic states. rev-vdW-DF2's also tested for a magnet, and the other methods have spin only where it found one. Wavenumbers are with the slab held still, so by the reduced mass the stretch of a bond to one of its atoms is too low, by up to about half where that atom is much the lighter. Reactants and products are each at their lowest found, and apart, from runs that aren't among those timed here. Atoms count as bonded within 1.22 times the sum of their covalent radii plus 0.1 Å, and hollows of different stacking aren't told apart.", "search": "The learned potential PET-MAD began 36 scans and 80 guesses with the bonds half made, and refined the lowest. Another learned potential climbed from 32 copies of the lowest tops. DFT tried 2 of the lowest paths, and a lower one may exist. Moves between sites and conformers are taken to be faster than the step. One calculator jumped between all these structures, which is the likely cause of any warning on its trajectory's energy.", "known_errors": ["Against 15 barriers of small molecules on Ru, Rh, Ir and NiAl, derived from measurements (three are those of functionals that match molecular beams, one of them RPBE), the mean absolute error was 0.41 eV (46% of the mean size) in rev-vdW-DF2, 0.50 (55%) in r²SCAN+rVV10, 0.35 (39%) in optB88-vdW and 0.16 (18%) in RPBE. On average rev-vdW-DF2 put the 7 from the gas 0.56 eV (77%) too low, the 5 splittings on the surface 0.29 eV (31%) too low and the 3 recombinations 0.28 eV (22%) too high. In rev-vdW-DF2, 29 differences between them of over 0.2 eV (0.87 on average) were 58% off, and 86% had the right sign. So rev-vdW-DF2 missed our pass mark (0.2 eV and 25%, with differences under 50% off and 85% right in sign). RPBE met it. Trends between faces are barely tested. No measured case had a halogen, a precursor or a large ligand, or was on Mo or a silicide.", "In all 26 whole reactions that were checked against tabulated enthalpies (of metal halides, carbonyls and RuO₄), all four methods put the way from the gaseous precursor to the film too far uphill, by a mean 1.6 to 1.9 eV a molecule (47% to 57% of the mean size). Their spread doesn't show this error, and how it's shared among the steps is unknown.", "A random 162 steps were searched again on PET-MAD alone, about three times as hard and from another seed. In rev-vdW-DF2 its top was over 0.1 eV lower (about 14% of a typical barrier) in 24, and that much higher in 11. Only 10 of the lower ones were converged saddles that lead to the products, and those were at most 0.5 eV lower.", "As a test of the program alone, VASP made r²SCAN+rVV10 single points on the same structures for 1099 steps of smaller fragments without spin. Its barriers differed from our DFT code's by a mean 0.004 eV (0.6% of their mean size), and by at most 0.03."], "outcome": "The top is a saddle that was converged on DFT's forces, with a negative curvature along its mode. DFT relaxations from its two sides gave the structures before and after it. Those could stop at 0.05 eV/Å, so either may be a shelf and no true minimum.", "top_above_the_reactants_eV": {"rev-vdW-DF2": 2.99, "r²SCAN+rVV10": 3.29, "optB88-vdW": 3.07, "RPBE": 3.05, "range": "0.30 eV, 10% of their mean size (0.30 eV without RPBE)"}, "rates": {"about": "By transition-state theory, at kT/h over the highest in free energy of the top and the two sides, with no tunnelling, diffusion or count of equivalent paths. Where two fragments meet, a constant is per site, and is to be multiplied by both coverages. The adsorbate's atoms vibrate harmonically on a rigid slab, with imaginary modes and those under 50 cm⁻¹ raised to that, which understates the entropy of what is loosely bound.", "°C": [200, 300, 400], "forward": {"rev-vdW-DF2_zero_point_change_to_the_top_eV": -0.05, "rev-vdW-DF2_prefactor_over_the_top_at_300_°C_per_s": "1.0e+13", "log10_rate_constant_per_s": {"rev-vdW-DF2": [-18.3, -12.8, -8.9], "r²SCAN+rVV10": [-21.5, -15.4, -11.2], "optB88-vdW": [-19.2, -13.5, -9.5], "RPBE": [-19.0, -13.4, -9.4], "range": [3.2, 2.6, 2.3], "range_without_RPBE": [3.2, 2.6, 2.3]}}}, "in_rev-vdW-DF2": {"apart": {"HfI2*": "Hf to 4 Hf and 1 N; I to 1 Hf (×2)", "H*": "H to 1 Hf", "HfI*": "Hf to 4 Hf and 1 N; I to 1 Hf"}, "along_the_path": {"before": {"eV_against_the_top_on_the_structures_mesh": -2.91, "parting_Hf1–I2_Å": 2.8, "forming_I2–H4_Å": 4.67, "bonded": "Hf to 4 Hf and 1 N; I to 1 Hf (×2); H to 1 Hf"}, "top": {"eV_against_the_top_on_the_structures_mesh": 0.0, "parting_Hf1–I2_Å": 4.79, "forming_I2–H4_Å": 1.76, "bonded": "Hf to 4 Hf and 1 N; I to 1 Hf (×2)"}, "after": {"eV_against_the_top_on_the_structures_mesh": -0.03, "parting_Hf1–I2_Å": 4.24, "forming_I2–H4_Å": 1.75, "bonded": "Hf to 4 Hf and 1 N; I to 1 Hf (×2)"}}, "at_the_top": {"bonds_to_the_slab_Å": {"Hf1–N(s)": [2.07], "Hf1–Hf(s)": [3.05, 3.08, 3.1, 3.14], "I2–Hf(s)": [3.0], "I3–Hf(s)": [3.04]}, "own_bonds_Å": {"Hf1–I3": 2.85, "I2–H4": 1.76}, "bader_charge_e": -0.31, "bader_charges_e": {"Hf1": 0.6, "I2": -0.14, "I3": -0.64, "H4": -0.14}, "work_function_eV": {"clean": 2.87, "with_it": 3.5}, "d_band_centre_of_the_bonded_atoms_when_clean_eV": 1.44, "moment_of_the_cell_μB": 0.65, "largest_move_of_a_slab_atom_Å": 0.12, "wavenumbers_cm-1": "55i 24 29 52 68 73 77 131 157 189 296 1170", "structure_Å": "Hf1 0.00 0.00 2.02; I2 -3.80 -2.79 2.88; I3 1.22 2.39 3.00; H4 -5.47 -3.34 2.96; Hf(s) 1.09 2.12 -0.03; Hf(s) 2.11 -0.98 -0.04; Hf(s) -2.01 1.09 -0.04; Hf(s) -0.99 -2.02 -0.04; N(s) 0.05 0.05 -0.05; Hf(s) -3.99 -2.98 -0.10"}}, "notes": ["HI* has no energy, as it relaxed to H* + I*."], "doubts": ["Some of these results are doubtful; see the notes after them."], "notes_on_the_results": {"doubts": ["No minimum was found for HI on this face, so the barrier leaves out the products. With HI as a gas they lie 3.68 eV above the reactants in rev-vdW-DF2, and 0.69 eV above this top, so freeing it takes at least that much more."]}, "run_times": ["a search for a fragment's poses with the learned potential PET-MAD (83 atoms): 509 s on 16 vCPUs (Intel Xeon).", "a search for a step's saddles with the learned potential PET-MAD (84 atoms): 1,311 s on 16 vCPUs (AMD EPYC).", "rev-vdW-DF2 search for a saddle and its ends in our DFT code, with the learned potential PET-MAD choosing the steps, 2 runs (84 atoms): 4,517 to 4,753 s each on 16 vCPUs (Intel Xeon).", "rev-vdW-DF2 relaxation of a slab in our DFT code (80 atoms): 41 s on 16 vCPUs (AMD EPYC).", "rev-vdW-DF2 single point on a slab in our DFT code, with a search for lower electronic states, 3 runs (80 to 84 atoms): 50 to 728 s each on 16 vCPUs (AMD EPYC, Intel Xeon).", "r²SCAN+rVV10 single point on a slab in our DFT code, with a search for lower electronic states, 2 runs (80 to 84 atoms): 185 to 1,334 s each on 16 vCPUs (AMD EPYC).", "optB88-vdW single point on a slab in our DFT code, with a search for lower electronic states, 2 runs (80 to 84 atoms): 68 to 1,709 s each on 16 vCPUs (AMD EPYC, Intel Xeon).", "RPBE single point on a slab in our DFT code, with a search for lower electronic states, 2 runs (80 to 84 atoms): 60 to 548 s each on 16 vCPUs (AMD EPYC, Intel Xeon).", "searches for saddles and their ends with a learned potential, and not DFT (84 atoms): 17 s on one shared H100.", "rev-vdW-DF2 force constants of an adsorbate by finite differences in our DFT code (84 atoms): 708 s on 16 vCPUs (AMD EPYC)."]}